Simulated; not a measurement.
{"formula": "SiC", "crystal": "3C-SiC", "space_group": "F-43m", "property": "how much a point defect lowers the lattice thermal conductivity", "of": {"defect": "H on C's site", "site": "4c (0.25, 0.25, 0.25)", "charge": 0, "unpaired_electrons": 1, "guest's_distance_from_that_site_in_r²SCAN_Å": 0.95, "masses_amu": {"H": 1.0, "C": 12.0}, "1e20_per_cm3_as_percent_of_the_atoms": 0.1}, "series": ["Defects on C's site in 3C-SiC, at a charge of 0, as scatterers of heat", "H on C's site in 3C-SiC, at each charge, as a scatterer of heat", "H on C's site in different crystals, at a charge of 0, as a scatterer of heat"], "method": {"programs": "VASP 6.6.1 for the forces, phono3py 4.13 for three-phonon scattering and the Boltzmann equation, FourPhonon 1.3 for four-phonon scattering, and our own scripts for the sum over the three lowest branches, isotope scattering (by Tamura's formula), relaxations, force constants and T-matrix", "steps": ["The defect's spin and starting structure were taken from a separate search of ours in VASP, among several structures. By that search's energies in r²SCAN, set against HSE06's band edges, this is its stable charge for Fermi levels from 2.09 to 2.23 eV above the valence-band top, in a gap of 2.23 eV.", "It was relaxed in r²SCAN in supercells of 64 and 216 sites, and from r²SCAN's structure in HSE06 and in PBEsol in 64, each at that method's own lattice constants, with its spin held. Since one k-point can distort a defect in the small supercell, r²SCAN relaxed it there with 4 symmetric ones, and the force that one alone then leaves was taken out of the other two methods' relaxations. Its distances and stretching constants are given for the large supercell in r²SCAN, and for the small one in the other two. ", "In each of those, force constants were calculated for the guest and its first neighbours, and for any far-moved or spin-bearing atoms and their neighbours, by moves of ±0.02 Å, with symmetry used for equivalent atoms. In r²SCAN's small supercell that was done for the nearest 19 atoms, out to about the second neighbours, and every method takes the outer ones' part from there. HSE06 and PBEsol take the change from the small supercell to the large one from r²SCAN. Further out, to about 8 Å, the change in the force constants comes from the defect's strain and the pure crystal's third-order constants.", "Each phonon's rate of scattering is the T-matrix's, which holds to all orders for one defect in an endless crystal (after Mingo and others, 2010). It's averaged over the defect's orientations, multiplied by the concentration, and added to the phonon's other rates. A rate that is given for a frequency is a weighted mean over the phonons within about 12% of it, each scaled to it as the fourth power (or within about 20% and as the square, for the pure crystal's). So near a sharp resonance it can be far from the rate at that very frequency. Mass and bonds interfere, so their separate parts don't add up to the whole. A resonance here is a frequency at which one scattering channel's phase shift rises through an odd multiple of π/2, where that channel scatters as strongly as it can. It may be sharp or very broad, and is counted only if the shift goes on by at least 0.1π before it falls back. The shifts are found with the crystal's spectrum smoothed over about 0.2% of its highest frequency, so a resonance that needs a sharper feature of that spectrum, such as a flat band's edge, isn't counted. In 200 tests on coarser grids of frequencies and wavevectors, 96% gave the same result within 3%. In the others the lowest resonance moved by up to 60%, or was found on only one grid.", "The pure crystal was relaxed in each method, at 0 K and with no thermal expansion. HSE06's was relaxed in r²SCAN with the hybrid's change in the forces and stress added, as found in a supercell of 64 atoms.", "Its harmonic force constants come from moving each atom by ±0.02 Å, in r²SCAN in a supercell of 216 atoms. HSE06's and PBEsol's are those, plus the method's own difference from r²SCAN in 64 atoms. Each supercell has one k-point, away from Γ, and a cutoff of 420 eV. The dipoles' long-range part has VASP's Born charges in PBEsol, and the electronic permittivity in r²SCAN from our DFT code. It's multiplied by 1.02 in HSE06 and 0.92 in PBEsol, as fitted to their distant force constants.", "Its third- and fourth-order constants were fitted to the forces in small, randomly shaken supercells, in r²SCAN and in PBEsol. HSE06 has no fit of its own. It takes r²SCAN's, with the third order multiplied by 1.02, the ratio of the two methods' cubic forces in one shaken supercell.", "The conductivity is the lattice's alone, with three-phonon, four-phonon and natural isotope scattering, and is a mean over directions unless one is named. Relaxation times were summed over a mesh of 29,791 wavevectors, except in the three lowest branches, which our own script summed over 6,000 distinct ones that crowd towards Γ. There the three- and four-phonon rates are interpolated, with the three-phonon ones near Γ calculated on meshes two and four times as fine. For longer waves than were calculated, both are taken to fall as the square of the frequency. What the full solution of the Boltzmann equation adds to the relaxation times' result was taken from a mesh of 9,261 wavevectors, and the tunnelling between branches was added."], "known_error": "This method missed our pass mark against measurements at 300 K. For 11 impurities that give few free carriers, r²SCAN's added thermal resistivity is typically off by a factor of 1.6, either way, where the mark was 1.5. The worst three are off by 2.5 to 3, and the conductivity itself typically by 22%. Of 21 pairs of their samples that differ clearly, 15 are in the right order. A twelfth impurity gave no result. The change in the force constants is cut off beyond the nearest atoms, in every method alike. Against r²SCAN's own forces for a frozen sound wave, on ten dopants, that put the bonds' part of the scattering off by about 10% in the middle of the acoustic band, and by a typical factor of 1.5 (2.7 at worst) at the lowest frequencies tested, either way. Against published calculations of 12 defects, r²SCAN's added resistivity is within 40% for nine. For three shallow dopants it's about two to four times smaller than theirs, which we haven't explained."}, "results": {"r²SCAN": {"mean_conductivity_at_300_K_W_per_m_K": {"pure": 477, "1e17 per cm³": 474, "1e18 per cm³": 452, "1e19 per cm³": 342, "1e20 per cm³": 164, "1e21 per cm³": 50.2}, "defects_per_cm3_that_lower_it_by": {"a tenth": 2.2e+18, "half": 3.7e+19}, "with_1e20_defects_per_cm3": {"fall_at_300_K_percent": 66, "added_thermal_resistivity_at_300_K_m_K_per_kW": 4.0, "conductivity_at_300_K_with_part_of_the_scattering_W_per_m_K": {"the change of mass alone": 452, "the change of the bonds alone": 157}, "other_conductivities_W_per_m_K": {"at 200 K": {"pure": 921, "with_defects": 227}, "at 400 K": {"pure": 317, "with_defects": 132}, "at 600 K": {"pure": 190, "with_defects": 97.8}, "with boundaries that limit free paths to 20 nm, at 300 K": {"pure": 37.9, "with_defects": 27.0}, "with boundaries that limit free paths to 100 nm, at 300 K": {"pure": 115, "with_defects": 52.2}, "with boundaries that limit free paths to 1000 nm, at 300 K": {"pure": 282, "with_defects": 81.3}}, "below_which_half_of_the_heat_is_carried_by_relaxation_times_at_300_K": {"frequency_THz": {"pure": 5.7}, "free_path_nm": {"pure": 470}}, "mean_scattering_rates_of_phonons_at_300_K_per_ns": {"2 THz": {"by_the_defects": 0.88, "by_their_mass_alone": 0.0096, "by_their_bonds_alone": 0.95, "in_the_pure_crystal": 1.9}, "3 THz": {"by_the_defects": 6.4, "by_their_mass_alone": 0.049, "by_their_bonds_alone": 9.0, "in_the_pure_crystal": 9.2}, "4 THz": {"by_the_defects": 48, "by_their_mass_alone": 0.15, "by_their_bonds_alone": 190, "in_the_pure_crystal": 8.1}, "6 THz": {"by_the_defects": 240, "by_their_mass_alone": 0.77, "by_their_bonds_alone": 270, "in_the_pure_crystal": 25}, "8 THz": {"by_the_defects": 180, "by_their_mass_alone": 2.8, "by_their_bonds_alone": 190, "in_the_pure_crystal": 28}, "12 THz": {"by_the_defects": 120, "by_their_mass_alone": 6.0, "by_their_bonds_alone": 130, "in_the_pure_crystal": 100}}}, "lowest_resonance": {"frequency_THz": 5.0}, "the_guest's_neighbours": [{"to": "2 Si", "stretching_constant_eV_per_Å2": 2.5}, {"to": "2 Si", "distance_Å": 2.53, "stretching_constant_eV_per_Å2": 0.8}], "C's_neighbours_in_the_pure_crystal": [{"to": "4 Si", "distance_Å": 1.89, "stretching_constant_eV_per_Å2": 10.0}], "principal_stiffnesses_against_moving_that_atom_alone_eV_per_Å2": {"H": [3.1, 4.0, 6.1], "C in the pure crystal": [25.4, 25.4, 25.4]}}, "HSE06": {"mean_conductivity_at_300_K_W_per_m_K": {"pure": 517, "1e17 per cm³": 514, "1e18 per cm³": 487, "1e19 per cm³": 360, "1e20 per cm³": 161, "1e21 per cm³": 45.9}, "defects_per_cm3_that_lower_it_by": {"a tenth": 1.9e+18, "half": 3.1e+19}, "with_1e20_defects_per_cm3": {"fall_at_300_K_percent": 69, "added_thermal_resistivity_at_300_K_m_K_per_kW": 4.3, "conductivity_at_300_K_with_part_of_the_scattering_W_per_m_K": {"the change of mass alone": 487, "the change of the bonds alone": 154}, "other_conductivities_W_per_m_K": {"at 200 K": {"pure": 986, "with_defects": 212}, "at 400 K": {"pure": 344, "with_defects": 133}, "at 600 K": {"pure": 207, "with_defects": 100}, "with boundaries that limit free paths to 20 nm, at 300 K": {"pure": 39.1, "with_defects": 28.0}, "with boundaries that limit free paths to 100 nm, at 300 K": {"pure": 121, "with_defects": 54.8}, "with boundaries that limit free paths to 1000 nm, at 300 K": {"pure": 305, "with_defects": 82.8}}, "below_which_half_of_the_heat_is_carried_by_relaxation_times_at_300_K": {"frequency_THz": {"pure": 5.8}, "free_path_nm": {"pure": 510}}, "mean_scattering_rates_of_phonons_at_300_K_per_ns": {"2 THz": {"by_the_defects": 1.2, "by_their_mass_alone": 0.0097, "in_the_pure_crystal": 1.9}, "3 THz": {"by_their_mass_alone": 0.049, "in_the_pure_crystal": 8.5}, "4 THz": {"by_their_mass_alone": 0.15, "in_the_pure_crystal": 7.4}, "6 THz": {"by_the_defects": 150, "by_their_mass_alone": 0.78, "by_their_bonds_alone": 190, "in_the_pure_crystal": 22}, "8 THz": {"by_the_defects": 170, "by_their_mass_alone": 2.9, "by_their_bonds_alone": 190, "in_the_pure_crystal": 28}, "12 THz": {"by_the_defects": 120, "by_their_mass_alone": 6.4, "by_their_bonds_alone": 120, "in_the_pure_crystal": 91}}}, "lowest_resonance": {"frequency_THz": 4.3}, "the_guest's_neighbours": [{"to": "2 Si"}, {"to": "2 Si", "distance_Å": 2.51, "stretching_constant_eV_per_Å2": 0.7}], "C's_neighbours_in_the_pure_crystal": [{"to": "4 Si", "distance_Å": 1.88, "stretching_constant_eV_per_Å2": 10.5}], "principal_stiffnesses_against_moving_that_atom_alone_eV_per_Å2": {"H": [3.0, 4.1, 5.3], "C in the pure crystal": [26.1, 26.1, 26.1]}}, "PBEsol": {"mean_conductivity_at_300_K_W_per_m_K": {"pure": 463, "1e17 per cm³": 460, "1e18 per cm³": 440, "1e19 per cm³": 332, "1e20 per cm³": 156, "1e21 per cm³": 48.1}, "defects_per_cm3_that_lower_it_by": {"a tenth": 2.2e+18, "half": 3.6e+19}, "with_1e20_defects_per_cm3": {"fall_at_300_K_percent": 66, "added_thermal_resistivity_at_300_K_m_K_per_kW": 4.2, "conductivity_at_300_K_with_part_of_the_scattering_W_per_m_K": {"the change of mass alone": 437, "the change of the bonds alone": 149}, "other_conductivities_W_per_m_K": {"at 200 K": {"pure": 892, "with_defects": 217}, "at 400 K": {"pure": 306, "with_defects": 125}, "at 600 K": {"pure": 182, "with_defects": 92.0}, "with boundaries that limit free paths to 20 nm, at 300 K": {"pure": 37.5, "with_defects": 26.7}, "with boundaries that limit free paths to 100 nm, at 300 K": {"pure": 113, "with_defects": 51.7}, "with boundaries that limit free paths to 1000 nm, at 300 K": {"pure": 279, "with_defects": 81.0}}, "below_which_half_of_the_heat_is_carried_by_relaxation_times_at_300_K": {"frequency_THz": {"pure": 5.5}, "free_path_nm": {"pure": 510}}, "mean_scattering_rates_of_phonons_at_300_K_per_ns": {"2 THz": {"by_the_defects": 0.99, "by_their_mass_alone": 0.011, "by_their_bonds_alone": 1.1}, "3 THz": {"by_the_defects": 7.2, "by_their_mass_alone": 0.056, "by_their_bonds_alone": 9.9, "in_the_pure_crystal": 8.7}, "4 THz": {"by_the_defects": 54, "by_their_mass_alone": 0.18, "by_their_bonds_alone": 150, "in_the_pure_crystal": 7.2}, "6 THz": {"by_their_mass_alone": 0.93, "by_their_bonds_alone": 200, "in_the_pure_crystal": 25}, "8 THz": {"by_the_defects": 160, "by_their_mass_alone": 3.7, "by_their_bonds_alone": 180, "in_the_pure_crystal": 32}, "12 THz": {"by_the_defects": 130, "by_their_mass_alone": 5.2, "by_their_bonds_alone": 130, "in_the_pure_crystal": 100}}}, "lowest_resonance": {"frequency_THz": 4.9}, "the_guest's_neighbours": [{"to": "2 Si"}, {"to": "2 Si", "distance_Å": 2.53, "stretching_constant_eV_per_Å2": 0.7}], "C's_neighbours_in_the_pure_crystal": [{"to": "4 Si", "distance_Å": 1.89, "stretching_constant_eV_per_Å2": 10.1}], "principal_stiffnesses_against_moving_that_atom_alone_eV_per_Å2": {"H": [2.5, 3.3, 6.8], "C in the pure crystal": [24.3, 24.3, 24.3]}}}, "structure": {"host": {"cell_in_Å": {"r²SCAN": {"a": 4.354}, "HSE06": {"a": 4.344}, "PBEsol": {"a": 4.358}}, "sites_in_r²SCAN": [["Si", "4a", 0.0, 0.0, 0.0], ["C", "4c", 0.25, 0.25, 0.25]], "starting_structure": "a measured one from the Crystallography Open Database"}, "the_guest's_place_in_r²SCAN_as_fractions_of_the_cell": [0.249, 0.249, 0.032], "nearby_atoms_in_r²SCAN_in_Å_from_the_guest_with_x_along_a_and_y_in_the_plane_of_a_and_b": [["H", 0.0, 0.0, 0.0], ["Si", -1.14, -1.14, -0.25], ["Si", 1.14, 1.14, -0.24], ["Si", 0.97, -0.97, 2.13], ["Si", -0.97, 0.97, 2.13], ["C", -2.21, 0.0, -1.28], ["C", 0.01, 2.21, -1.28], ["C", 0.0, -2.21, -1.28], ["C", 2.21, 0.01, -1.28], ["Si", -1.09, 1.09, -2.34], ["Si", 1.09, -1.09, -2.34], ["C", 2.09, -2.08, 0.95], ["C", -2.08, 2.09, 0.95], ["C", -2.18, -2.18, 0.94], ["C", 2.19, 2.19, 0.94]]}, "notes": {"on all the methods": ["These values are for this defect alone, spread at random, with no clusters or precipitates. The higher concentrations may be far more than the crystal can dissolve.", "Scattering by the defect's spin, or by its hopping between equivalent distortions, is left out.", "In r²SCAN the guest has moved 0.9 Å off the site of the C that it replaces, so it isn't a plain substitution.", "Spin–orbit coupling is left out.", "In r²SCAN, the added resistivity at 1e20 per cm³ changes by 6.5% without the finest mesh of wavevectors, by relaxation times, and by 1% if the second neighbours' own force constants come from the strain alone.", "In the small supercell, one k-point leaves a force of up to 0.14 eV/Å in r²SCAN on the structure that was relaxed with several. So the defect feels its periodic images strongly there, and the other methods' differences from r²SCAN are less sure.", "The pure crystal's own force constants and scattering rates were calculated once beforehand, in 93 core-hours, which the runs below leave out."], "on HSE06": ["Left free, it lost some of the symmetry of r²SCAN's structure in the small supercell, but gained under 1 meV by that. The single k-point lacks that symmetry too and is the likely cause, so it was relaxed again with the symmetry held, and that is the structure used."], "on PBEsol": ["Left free, it lost some of the symmetry of r²SCAN's structure in the small supercell, but gained under 1 meV by that. The single k-point lacks that symmetry too and is the likely cause, so it was relaxed again with the symmetry held, and that is the structure used."]}, "run_times": ["r²SCAN relaxation in VASP, 2 runs (64 to 216 atoms): 607 to 1,367 s each on 32 vCPUs (Intel Xeon).", "r²SCAN relaxation in VASP (64 atoms): 71 s on 16 vCPUs (Intel Xeon).", "r²SCAN force constants in VASP, 2 runs (64 atoms): 621 to 1,046 s each on 16 vCPUs (AMD EPYC, Intel Xeon).", "the change in the force constants, and the supercell's stability, 4 runs: 2 s each on 4 vCPUs (AMD EPYC).", "r²SCAN force constants in VASP, 5 runs (216 atoms): 1,118 to 3,053 s each on 32 vCPUs (AMD EPYC, Intel Xeon).", "the T-matrix, and the Boltzmann equation in phono3py, 3 runs: 287 to 454 s each on 16 vCPUs (AMD EPYC, Intel Xeon).", "the scattering's phase shifts, for any resonances, 3 runs: 62 to 79 s each on 16 vCPUs (AMD EPYC).", "HSE06 relaxation in VASP, 2 runs (64 atoms): 343 to 566 s each on 16 vCPUs (AMD EPYC, Intel Xeon).", "HSE06 single point, with the orbitals' phases, in VASP (64 atoms): 189 s on 16 vCPUs (Intel Xeon).", "HSE06 force constants in VASP, 2 runs (64 atoms): 1,360 to 2,877 s each on 16 vCPUs (Intel Xeon).", "PBEsol relaxation in VASP, 2 runs (64 atoms): 88 to 132 s each on 16 vCPUs (AMD EPYC, Intel Xeon).", "PBEsol force constants in VASP (64 atoms): 548 s on 16 vCPUs (AMD EPYC)."]}